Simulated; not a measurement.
{"formula": "Mn8Ge", "space_group": "Fmmm", "property": "relaxed structure and formation energy", "method": {"name": "r²SCAN", "program": "dft", "known_error": "On magnetic metals in our tests, it missed measured formation enthalpies by 0.08 eV per atom and volumes by 2% on average. Its competing phases and elements may have used one too. Put on one zero, their energies agreed within 0.13 meV per atom in nine of ten, but about one magnetic run in fifty ended in another state."}, "notes": ["The hull is built from a list of measured and predicted phases of these elements, in the same method. Most of those were relaxed by a learned potential and then loosely by DFT, which in a few left the potential's cell as it was.", "In our tests the cohesive energies of 22 transition metals missed by 0.4 eV per atom on average, and a compound carries its elements' errors in proportion.", "The states at the Fermi level are averaged over about 0.1 eV.", "A label such as Mn1 counts that element's sites, in the structure's order.", "The formation energy is relative to antiferromagnetic δ-Mn (lower in r²SCAN than its usual form) and diamond Ge.", "Our list of phases has no other structure of this formula, so none was compared.", "r²SCAN can give a metal moments that are too large, or that the real one lacks, and can choose the wrong order.", "r²SCAN's large moments on Mn made several metals' volumes over 5% too large in our tests."], "caution": "Some of these results are doubtful; see the notes after them.", "values": {"formation_energy_eV_per_atom": -0.045, "energy_above_hull_meV_per_atom": 28, "cohesive_energy_eV_per_atom": 3.35, "band_gap_eV": 0.0, "states_at_fermi_level_per_eV_per_atom": 0.58, "unenhanced_sommerfeld_coefficient_mJ_per_K2_per_mol_of_atoms": 1.36, "density_g_per_cm3": 6.4, "volume_Å3_per_atom": 14.77, "magnetic_order": "antiferromagnetic", "kind_of_order_is_decided_in_this_method": false, "net_moment_μB_per_formula_unit": 0.0, "dimensions_of_bonding": 3, "is_polar": false, "nearest_neighbours_Å": {"Mn–Mn": 2.64, "Mn–Ge": 2.67}, "neighbours": {"Mn1": "2 Ge at 2.67 Å and 10 Mn (2 at 2.69, 4 at 2.70 and 4 at 3.00 Å)", "Mn2": "10 Mn at 2.67 to 2.96 Å and 2 Ge at 3.00 Å", "Mn3": "11 Mn at 2.64 to 3.00 Å and 1 Ge at 2.72 Å", "Ge": "12 Mn (4 at 2.67, 4 at 2.72 and 4 at 3.00 Å)"}, "lowest_mixture_of_other_formulas": [{"formula": "Mn4Ge", "space_group": "I4/m", "share_of_atoms": 0.556, "formation_energy_eV_per_atom": -0.132, "structure_is_from": "our own calculations"}, {"formula": "Mn", "share_of_atoms": 0.444}], "energy_above_that_mixture_meV_per_atom": 28}, "structure": {"cell": {"a": 4.208, "b": 9.92, "c": 12.738}, "sites": [["Mn", "8h", 0, 0.3344, 0], ["Mn", "8i", 0, 0, 0.3316], ["Mn", "16m", 0, 0.1683, 0.1682], ["Ge", "4a", 0, 0, 0]], "relaxed_in": "r²SCAN", "before_relaxation": {"source": "a calculated one from the Alexandria database", "space_group": "Fmmm", "cell": {"a": 3.83, "b": 9.536, "c": 11.395}, "sites": [["Mn", "8h", 0, 0.3223, 0], ["Mn", "8i", 0, 0, 0.3365], ["Mn", "16m", 0, 0.1733, 0.1699], ["Ge", "4a", 0, 0, 0]]}}, "notes_on_the_results": {"notes": ["DFT reaches this structure both by itself and after a learned potential has taken the relaxation's first steps. No distortion of lower symmetry was looked for, except any that an order of spins or orbitals brings, so the crystal may be unstable against one.", "The magnetic order is undecided, since the lowest states are too close to rank with confidence."]}, "run_times": {"relaxation_and_ground_state": ["The learned potential PET-OMat, first guess at the structure, which DFT may not use (9 atoms): 8 s on 4 vCPUs (AMD EPYC).", "r²SCAN single point, 2 runs (9 atoms, 81 k-points, spin-polarised): 1.9 to 2.1 min each on 4 vCPUs (AMD EPYC).", "r²SCAN single point (9 atoms, 480 k-points, spin-polarised, light settings): 50 s on one H100 GPU.", "r²SCAN relaxation, 14 runs (spin-polarised): from 15 s (9 atoms, 160 k-points, 2 steps) to 3.1 min (9 atoms, 648 k-points, 6 steps) on 4 vCPUs, summing to 16 min.", "r²SCAN relaxation, 5 runs (spin-polarised): from 27 s (18 atoms, 168 k-points, 8 steps) to 49 s (9 atoms, 375 k-points, 8 steps) on 16 vCPUs (AMD EPYC), summing to 2.9 min.", "r²SCAN single point, 44 runs (spin-polarised): from 7 s (9 atoms, 375 k-points, light settings) to 85 s (9 atoms, 768 k-points) on 4 vCPUs, summing to 23 min.", "r²SCAN single point, 35 runs (spin-polarised, light settings): from 5 s (18 atoms, 192 k-points) to 58 s (9 atoms, 375 k-points) on 16 vCPUs, summing to 8.8 min.", "r²SCAN single point with band energies (18 atoms, 324 k-points, bands at 160 k-points, spin-polarised): 4.0 min on 16 vCPUs (Intel Xeon).", "Together these used 7.1 vCPU-hours and 50 s of an H100."]}}